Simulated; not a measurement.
{"formula": "Na3TiF6", "space_group": "P2_1/c", "property": "magnetic ground state among collinear orders", "method": {"name": "r²SCAN+U (U = 1.4 eV on Ti)", "program": "dft", "known_error": "On oxides and halides with a U in our tests, it told rightly whether a magnet has a net moment or is an antiferromagnet in 158 of 184, missed measured ordered moments by 0.3 μB on average, and gave an order to 10 of 11 that really have none. Its competing phases and elements may have used any of our builds. Put on one zero, their energies agreed within 0.13 meV per atom in nine of ten, but about one magnetic run in fifty ended in another state."}, "notes": ["The moments are spins alone, and a site's is that within a sphere whose radius is about 0.4 of its atom's shortest bond.", "This is the lowest state found from nine collinear starts.", "In our tests on five chlorides and bromides, the gap in r²SCAN with a U was up to 1.5 eV too narrow. We have tested no fluoride, whose gap may be several eV too narrow.", "A U can give moments to a compound with one d electron that really has none, as it does the metal SrVO₃, and VO₂, whose ions really pair."], "caution": "Some of these results are doubtful; see the notes after them.", "values": {"magnetic_order": "ferromagnetic", "kind_of_order_is_decided_in_this_method": false, "net_moment_μB_per_formula_unit": 1.0, "magnetisation_T": 0.092, "site_moments_μB": {"Ti": 0.72}}, "structure": {"cell": {"a": 5.527, "b": 5.71, "c": 9.615, "beta": 123.78}, "sites": [["Na", "2a", 0, 0, 0], ["Na", "4e", 0.2265, 0.0605, 0.7417], ["Ti", "2d", 0.5, 0, 0.5], ["F", "4e", 0.1471, 0.1768, 0.443], ["F", "4e", 0.2563, 0.7202, 0.4246], ["F", "4e", 0.3923, 0.0635, 0.2668]], "relaxed_in": "r²SCAN+U (U = 1.4 eV on Ti)", "starting_structure": "a calculated one from the Materials Project"}, "ground_state": {"method": "r²SCAN+U", "program": "dft", "energy_above_hull_meV_per_atom": 0}, "notes_on_the_results": {"notes": ["The lowest orders that were compared lie within 1 meV per magnetic atom of each other, so in this method the crystal would order only below about 10 K, if at all, unless other pairs of spins couple more strongly.", "The magnetic order is undecided, since the lowest states are too close to rank with confidence. One of them has opposed spins and no net moment, and the values are for another.", "The electrons with a U may settle in several states, and this is the lowest that a search found in this cell."]}}